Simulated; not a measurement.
{"formula": "CaYAuZn", "space_group": "P4mm", "property": "Mössbauer parameters", "of": {"nucleus": "197Au"}, "method": {"name": "r²SCAN", "program": "dft", "known_error": "Those of linear gold(I) were 11 to 38% too small, and those of square-planar gold(III) up to 1.9 mm/s off, most of all where the measured one is near zero."}, "notes": ["Spin–orbit coupling is left out, which can move the gradients at and beside Au. In our tests it moved some heavy elements' by next to nothing, and Bi's in Bi₂Se₃ by over half.", "The line was fitted to shifts from −1.47 to +2.45 mm/s, so one outside that range may be further off."], "structure": {"cell": {"a": 3.608, "c": 7.204}, "sites": [["Ca", "1a", 0, 0, 0], ["Y", "1a", 0, 0, 0.4948], ["Au", "1b", 0.5, 0.5, 0.2706], ["Zn", "1b", 0.5, 0.5, 0.7296]], "relaxed_in": "r²SCAN", "starting_structure": "a calculated one from the Alexandria database"}, "values": {"sites": {"Au": {"isomer_shift_mm_per_s": null, "quadrupole_splitting_mm_per_s": -1.09, "Vzz_1e21_V_per_m2": -10.3, "asymmetry": 0, "Vzz_axis": "along c (towards a neighbouring Zn)"}}}, "ground_state": {"method": "r²SCAN", "program": "dft", "energy_above_hull_meV_per_atom": 50, "magnetic_order": "none"}, "notes_on_the_results": {"notes": ["The parameters are for atoms at rest. Velocities are for the γ ray of 77.3 keV. The splitting has the sign of eQVzz, for the ground level's tabulated quadrupole moment Q of +547 mb (Stone, IAEA, INDC(NDS)-0833, 2021).", "At Au the isomer shift comes out as +6.24 mm/s.", "By Löwdin's projections in the DFT code, Au's d orbitals hold 9.63 electrons, and dxy + dx²−y² − (dxz + dyz)/2 − dz² is 0.00, with z along the axis of Vzz. These counts move charge from anions to cations, so they compare only between sites with like neighbours, and to about 0.03 electron. A positive imbalance makes Vzz more positive, but uneven p orbitals, which aren't counted, often outweigh it.", "The isomer shift is against a source in Pt, from the density at the nucleus by a straight line that is fitted to the measured shifts of 12 sites. It misses those by nearly a fifth of their range, so the shift isn't given as a value."]}, "run_times": {"this_property": ["r²SCAN single point with electric field gradients (4 atoms, 10,648 k-points): 89 s on 4 vCPUs (Intel Xeon).", "r²SCAN single point with electric field gradients on a coarser k-mesh as a check (4 atoms, 4,096 k-points): 1.9 min on 4 vCPUs (Intel Xeon).", "r²SCAN single point (4 atoms, 2,250 k-points): 39 s on 4 vCPUs (AMD EPYC).", "Together these used 16 vCPU-minutes."]}}